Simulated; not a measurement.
{"formula": "BeSe", "space_group": "P4_2/mnm", "property": "orbital make-up of the electronic states", "method": {"name": "r²SCAN, with Löwdin's projections of the states", "program": "our DFT code", "known_error": "In our tests on 61 crystals, our DFT code and VASP agreed within 0.05 eV on a centre and 1 point on a share nine times in ten, but another choice of orbitals often changes a share by 10 to 60% of itself, and typically moves a centre by 0.1 eV, or by 0.3 for an early metal's d and 0.7 for a metal's p."}, "notes": ["Our DFT code projects the states on free atoms' orbitals, made orthogonal by Löwdin's method, and our own script averages over energy, so counts and shares are approximate.", "A shell's centre is the mean energy of the middle 80% of its filled states, over all its element's atoms, and its marks are the means around their 10% and 90% points. Its count includes its share of the bonds, so a formally empty shell has one too.", "Energies are from the valence-band top, and states are counted down to −17 eV. A shell may have gaps between its marks, so its centre is a mean and needn't be a level. Weight in a distant band can pull a mark far out, and the centre too.", "The shares of the highest filled and the lowest empty state are means over any states that are degenerate with them. Those within 0.3 eV can differ, since a flatter band nearby can outweigh that state.", "These states are calculated without spin–orbit coupling, which would split Se 4p.", "The remaining notes are on the crystal's structure and ground state.", "The gap in r²SCAN is typically 20 to 30% too narrow, by our tests."], "caution": "Some of these results are doubtful; see the notes after them.", "structure": {"cell": {"a": 6.267, "c": 3.666}, "sites": [["Be", "4f", 0.1691, 0.1691, 0], ["Se", "4g", 0.191, 0.809, 0]], "relaxed_in": "r²SCAN", "starting_structure": "a calculated one from the Alexandria database"}, "values": {"filled_shells": {"Se 4p": {"electrons_per_atom": 4.4, "centre_eV": -2.73, "lower_mark_eV": -5.0, "upper_mark_eV": -0.9}}, "shares_within_0.3_eV_of_the_valence_band_top_percent": {"Se 4p": 91, "the rest": 9}, "shares_within_0.3_eV_of_the_conduction_band_bottom_percent": {"Se 4p": 4, "the rest": 96}, "shares_of_the_highest_filled_state_percent": {"Se 4p": 93, "the rest": 7}, "shares_of_the_lowest_empty_state_percent": {"Se 4p": 3, "the rest": 97}}, "ground_state": {"method": "r²SCAN", "program": "our DFT code", "energy_above_hull_meV_per_atom": 62, "magnetic_order": "none"}, "notes_on_the_results": {"notes": ["The rest of the states lies in shells that aren't named, such as most elements' outer s, or in no orbital, as between the atoms. At the conduction-band bottom it is so large that the named shells are a poor description.", "The remaining notes are on the crystal's structure and ground state.", "The crystal lies 62 meV per atom above another structure of this formula, one from the Materials Project in space group F-43m."]}, "run_times": {"this_property": ["Our DFT code, r²SCAN single point with density of states (8 atoms, 112 k-points, 1,215-point k-mesh for the density of states): 7 s on 16 vCPUs (AMD EPYC)."]}}